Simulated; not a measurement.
{"formula": "MnAuTe4", "space_group": "P2/m", "property": "electric field gradients and quadrupole couplings", "method": {"name": "r²SCAN+rVV10", "program": "dft", "known_error": "These runs use the DFT code's usual PAW data, as the ground state did."}, "notes": ["The gradients are for atoms at rest. Vzz is the tensor's principal value of largest size. A coupling is the size of eQVzz/h, for the isotope's tabulated quadrupole moment Q (Stone, IAEA, INDC(NDS)-0833, 2021). A site's number counts its element's sites in the structure's order.", "Spin–orbit coupling is left out, which can move the gradients at and beside Au and Te. In our tests it moved some heavy elements' by next to nothing, and Bi's in Bi₂Se₃ by over half.", "The gradients are those of the magnetic state, whose order, uneven filling of the orbitals or slight distortion can give a site a gradient or an asymmetry that the structure's symmetry forbids. Where it makes a site's atoms differ, the largest is given. An NQR line leaves out the hyperfine field of that order, which would split it.", "The remaining notes are on the crystal's structure and ground state.", "r²SCAN+rVV10 can give a metal moments that are too large, or that the real one lacks, and can choose the wrong order."], "caution": "Some of these results are doubtful; see the notes after them.", "values": {"sites": {"Mn": {"Vzz_1e21_V_per_m2": -0.46, "asymmetry": 0.16, "isotope": "55Mn", "quadrupole_coupling_size_MHz": 3.63, "highest_NQR_line_MHz": 1.08}, "Au": {"Vzz_1e21_V_per_m2": 24.1, "asymmetry": 0.36, "Vzz_axis": "at 90° to its shortest bond (to Te)", "isotope": "197Au", "quadrupole_coupling_size_MHz": 319, "highest_NQR_line_MHz": 163}, "Te1": {"Vzz_1e21_V_per_m2": -29.9, "asymmetry": 0.25}, "Te2": {"Vzz_1e21_V_per_m2": 53.1, "asymmetry": 0.03}}}, "structure": {"cell": {"a": 5.497, "b": 4.067, "c": 7.427, "beta": 90.36}, "sites": [["Mn", "1a", 0, 0, 0], ["Au", "1f", 0, 0.5, 0.5], ["Te", "2m", 0.2336, 0, 0.3365], ["Te", "2n", 0.3091, 0.5, 0.873]], "relaxed_in": "r²SCAN+rVV10", "starting_structure": "a calculated one, made by putting other elements into a structure from the Materials Project or the Crystallography Open Database and relaxing it with the learned potential PET-OMat"}, "ground_state": {"method": "r²SCAN+rVV10", "program": "dft", "energy_above_hull_meV_per_atom": 13, "magnetic_order": "ferromagnetic"}, "notes_on_the_results": {"notes": ["By Löwdin's projections in the DFT code, Au's d orbitals hold 9.57 electrons, and dxy + dx²−y² − (dxz + dyz)/2 − dz² is −0.22, with z along the axis of Vzz. These counts move charge from anions to cations, so they compare only between sites with like neighbours, and to about 0.03 electron. A positive imbalance makes Vzz more positive, but uneven p orbitals, which aren't counted, often outweigh it.", "The gradient at Au is less sure than the known error says. Those of linear gold(I) were 11 to 38% too small, and those of square-planar gold(III) up to 1.9 mm/s off, most of all where the measured one is near zero.", "At Mn, Te1 and Te2, a coarser mesh of k-points may change the gradient by up to a quarter, or by 0.04 × 10²¹ V/m² where it is small."]}, "run_times": {"this_property": ["r²SCAN+rVV10 single point with electric field gradients (6 atoms, 2,400 k-points, spin-polarised): 2.7 min on 16 vCPUs (Intel Xeon).", "r²SCAN+rVV10 single point with electric field gradients on a coarser k-mesh as a check (6 atoms, 1,056 k-points, spin-polarised): 34 s on 16 vCPUs (Intel Xeon).", "r²SCAN+rVV10 single point (6 atoms, 560 k-points, spin-polarised): 57 s on 16 vCPUs (AMD EPYC).", "Together these used 67 vCPU-minutes."]}}